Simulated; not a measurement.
{"formula": "GaSb", "space_group": "P6_3mc", "property": "point defect", "of": {"defect": "Sb on Ga's site"}, "method": {"name": "HSE06 supercell at one k-point, with the atoms held where r²SCAN+rVV10 left them after a search in PBEsol, and corrected for its size", "program": "VASP 6.6.1, with our DFT code for the band gap and the permittivities, and pydefect 0.10.1 for the correction"}, "notes": ["Charges from +2 to 0 were calculated, in a supercell of 48 atoms whose images lie 11.2 Å apart. There, at one mean-value k-point, away from Γ, VASP relaxed twelve defect structures with PBEsol, and then, with r²SCAN+rVV10, the best at each charge that the defect held. A relaxation stops, often at its first step in the second functional, once it is predicted to gain under 4 meV more in the first or 8 meV in the second, and that gain is counted. One that runs out of steps may have up to 50 meV left. The size correction (after Kumagai and Oba) uses a static permittivity of 14.8 to 15.3 by axis. Across a direct gap of only 0.45 eV that permittivity may be too large, and so the correction too small.", "Only the nearest neighbours are listed, so longer bonds may be left out.", "The remaining notes are on the crystal's structure and ground state.", "The ground state's two gaps alone don't show whether spin–orbit coupling has inverted the bands.", "With spin–orbit coupling a gap in r²SCAN+rVV10 is usually too narrow, unless the bands are inverted, so it needn't be nearer the real one than the gap without."], "caution": "Some of these results are doubtful; see the notes after them.", "structure": {"cell": {"a": 4.301, "c": 7.094}, "sites": [["Ga", "2b", "1/3", "2/3", 0], ["Sb", "2b", "1/3", "2/3", 0.3737]], "relaxed_in": "r²SCAN+rVV10", "starting_structure": "a calculated one from the Materials Project"}, "values": {"host_band_gap_eV": 0.74, "stable_charges": [2, 1, 0], "further_charges_may_be_stable": true, "transition_levels": [{"charges": "+2/+1", "above_valence_band_eV": 0.27, "below_conduction_band_eV": 0.47}, {"charges": "+1/0", "above_valence_band_eV": 0.49, "below_conduction_band_eV": 0.25}]}, "ground_state": {"method": "r²SCAN+rVV10", "program": "our DFT code", "energy_above_hull_meV_per_atom": 12, "magnetic_order": "none"}, "notes_on_the_results": {"notes": ["VASP then ran HSE06 on three of the defect's structures and on the perfect cell, with the atoms held. Those are the states that were stable in r²SCAN or might become so, and the hybrid hasn't tested any other charge. The valence-band top is the perfect cell's highest level, moved by r²SCAN's step from its k-point to the true top, and the gap of 0.7 eV is HSE06's by our DFT code. These values leave out spin–orbit coupling, which narrows the ground state's gap by 0.23 eV.", "As the Fermi level rises through the gap, the defect's charge goes from +2 to +1, then 0. (+2/+1) lies 0.27 eV above the valence-band top and 0.47 eV below the conduction-band bottom. (+1/0) lies 0.49 eV above the valence-band top and 0.25 eV below the conduction-band bottom. No negative state was found to be stable in the gap.", "Counting from the valence-band top, the study from r²SCAN+rVV10's energies, in the same gap, has (+2/+1) at 0.10 eV; (+1/0) at 0.34 eV.", "At a charge of +2, it has 4 Sb at 2.83 Å, where Ga had 4 Sb at 2.64 Å. At a charge of +1, with one unpaired electron and 79% of the atoms' spin on five Sb, it has 4 Sb at 2.86 to 2.89 Å, where Ga had 4 Sb at 2.64 Å. At a charge of 0, it has 3 Sb at 2.81 Å and 2 Ga at 3.28 to 3.34 Å, where Ga had 4 Sb at 2.64 Å (of which 1 Sb is now 3.94 Å away), and lies 1.7 Å off the site.", "No run was made at a negative charge, since the search stops where PBEsol shows no level of the defect's own for more electrons, so such a state isn't ruled out. That near the valence-band top, and at so high a charge, (+2/+1) may not lie in the gap at all, given the error of the correction for the cell's size.", "The charge +1 is stable by only 0.11 eV, which is within this method's error, so it may not be stable at all.", "The remaining notes are on the crystal's structure and ground state.", "The crystal lies 12 meV per atom above another structure of this formula, one from the Materials Project in space group F-43m.", "In r²SCAN+rVV10, a gap as narrow as this crystal's is often half the real one, or less."], "on_the_method": {"known_error": "This sort of defect wasn't checked systematically, but donors' levels deeper than 0.1 eV were 0.3 eV from measured ones on average, and anion vacancies' 0.5 eV."}}, "run_times": {"this_property": ["Our DFT code, r²SCAN single point, 2 runs (4 atoms): 6 s (108 k-points) and 9 s (486 k-points) on 4 vCPUs.", "Our DFT code, r²SCAN single point with band energies, 2 runs (4 atoms, 245 k-points): 7 s (bands at 15 k-points) and 12 s (bands at 112 k-points) on 4 vCPUs (Intel Xeon).", "Our DFT code, HSE06 single point with band energies (4 atoms, 196 k-points, bands at 2 k-points): 27 s on 16 vCPUs (AMD EPYC).", "Our DFT code, r²SCAN single point with band energies (4 atoms, 196 k-points, bands at 4 k-points): 6 s on 4 vCPUs (AMD EPYC).", "Our DFT code, r²SCAN DFPT Γ-point phonons, permittivity and Born charges with their ground state (4 atoms, 486 k-points, 1,568-point k-mesh for the density and further k-points of its own for the field's response): 68 s on 16 vCPUs (AMD EPYC).", "pydefect, finite-size charge corrections, 11 runs: 2 to 3 s each on 4 vCPUs (AMD EPYC), summing to 26 s.", "Its runs, timed or not, include those on the perfect crystal, and the semilocal search for the defect's structures."]}}